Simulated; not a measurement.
{"formula": "Co3Pd3Pt2", "space_group": "Cmmm", "property": "magnetic ground state among collinear orders", "method": {"name": "r²SCAN", "program": "dft", "known_error": "On metals of V to Ni other than oxides and halides in our tests, it told rightly whether a magnet has a net moment or is an antiferromagnet in 82 of 96, made strong magnets' net moments 14% too large on average, and gave moments to 13 of 22 that have no magnetic order. Its competing phases and elements may have used any of our builds. Put on one zero, their energies agreed within 0.13 meV per atom in nine of ten, but about one magnetic run in fifty ended in another state."}, "notes": ["The moments are spins alone, and a site's is that within a sphere whose radius is about 0.4 of its atom's shortest bond.", "A label such as Co1 counts that element's sites, in the structure's order.", "The values with spin–orbit coupling rest on a further run, with no atom moved and the spins started along c. All the others leave it out.", "Moments that are too large can reverse the polarisation's sign, as they do in iron.", "r²SCAN puts the magnetic metals Cr, Fe and Co too low in energy beside many of their compounds, so one that has been made can seem unstable, most of all where that element is among its competing phases.", "In our tests r²SCAN made most magnetic metals' net moments too large, a few by over half. A weak moment can be several times too large, and even a large one may not be real."], "caution": "Some of these results are doubtful; see the notes after them.", "values": {"magnetic_order": "ferromagnetic", "kind_of_order_is_decided_in_this_method": true, "net_moment_μB_per_formula_unit": 7.95, "magnetisation_T": 0.84, "site_moments_μB": {"Co1": 2.23, "Co2": 2.23, "Pd1": 0.27, "Pd2": 0.29, "Pt": 0.41}, "spin_polarisation_at_fermi_level_percent": -43, "with_spin_orbit": {"sizes_of_spin_moments_μB": {"Co": 2.24, "Pd": 0.3, "Pt": 0.42}, "net_spin_moment_μB_per_formula_unit": 8.07}, "without_it_on_the_same_k_points": {"sizes_of_spin_moments_μB": {"Co": 2.25, "Pd": 0.31, "Pt": 0.44}, "net_spin_moment_μB_per_formula_unit": 8.18}, "list_of_orders": [{"order": "parallel spins", "energy_meV_per_magnetic_atom": 0}, {"order": "spins opposed in none of the Co1–Co2 pairs at 2.68 Å, none of the Co1–Co1 pairs at 3.71 Å and half of the Co2–Co2 pairs at 3.81 Å", "energy_meV_per_magnetic_atom": 45}, {"order": "spins opposed in none of the Co1–Co2 pairs at 2.68 Å, none of the Co1–Co1 pairs at 3.71 Å and all of the Co2–Co2 pairs at 3.81 Å", "energy_meV_per_magnetic_atom": 53}, {"order": "spins opposed in all of the Co1–Co2 pairs at 2.68 Å, none of the Co1–Co1 pairs at 3.71 Å and all of the Co2–Co2 pairs at 3.81 Å", "energy_meV_per_magnetic_atom": 123}]}, "structure": {"cell": {"a": 7.608, "b": 7.812, "c": 3.717}, "sites": [["Co", "2a", 0, 0, 0], ["Co", "4j", 0, 0.2468, 0.5], ["Pd", "2b", 0.5, 0, 0], ["Pd", "4h", 0.2384, 0, 0.5], ["Pt", "4e", 0.25, 0.25, 0]], "relaxed_in": "r²SCAN", "starting_structure": "a calculated one from the Open Quantum Materials Database"}, "ground_state": {"method": "r²SCAN", "program": "dft", "energy_above_hull_meV_per_atom": 33}, "notes_on_the_results": {"notes": ["By their coarse meshes of k-points, the list's energies can be several meV off.", "The polarisation is averaged over about 0.1 eV, and is negative since it favours the minority spin.", "This is the lowest state found from 16 collinear starts. The list's distances and energies, per Co, are from rougher runs with fewer k-points, on the structure relaxed from parallel spins. With the two compared states relaxed and with the full k-points, the best other state lies 50 meV per Co higher. The list leaves out further states, from +90 up."]}}